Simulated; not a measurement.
{"formula": "Tl2CdRuO6", "space_group": "R3", "property": "band gap", "method": {"name": "HSE06, without phonons or spin–orbit coupling", "program": "dft", "known_error": "In our tests HSE06 left no gap in two magnets that are measured to have one of about 1 eV or more."}, "notes": ["The calculation keeps the crystal's symmetry, so it could miss a gap that needs orbitals or charges to order, or atoms to pair.", "Spin–orbit coupling, which is left out, can open a gap in a partly filled 4d or 5d shell.", "The remaining notes are on the crystal's structure and ground state.", "Without a U, r²SCAN can turn an insulating oxide or halide with moments into a metal.", "The magnetic orders were compared without spin–orbit coupling, which is strong on Ru, and can change which is lowest.", "r²SCAN can give a metal moments that are too large, or that the real one lacks, and can choose the wrong order."], "caution": "Some of these results are doubtful; see the notes after them.", "structure": {"cell": {"a": 5.651, "c": 14.224}, "sites": [["Tl", "3a", 0, 0, 0], ["Tl", "3a", 0, 0, 0.4895], ["Cd", "3a", 0, 0, 0.2291], ["Ru", "3a", 0, 0, 0.7165], ["O", "9b", 0.0162, 0.3988, 0.4538], ["O", "9b", 0.0679, 0.6832, 0.2959]], "relaxed_in": "r²SCAN", "starting_structure": "a calculated one from the Alexandria database"}, "values": {"band_gap_eV": 0.0}, "ground_state": {"method": "r²SCAN", "program": "dft", "energy_above_hull_meV_per_atom": 46, "band_gap_eV": 0.0, "band_gap_with_spin_orbit_eV": 0.0, "magnetic_order": "ferromagnetic"}, "notes_on_the_results": {"notes": ["It isn't counted as a half-metal in HSE06: the minority spin has a gap of 0.11 eV, but the Fermi level lies at or beyond its lower edge.", "HSE06's state is the lower of two that were found with the d or f orbitals filled differently, by 3 meV per atom."]}, "run_times": {"this_property": ["HSE06 single point with band energies, 2 runs (10 atoms, 5×5×5 k-mesh, bands at 4 k-points, spin-polarised): 2.1 to 2.7 min each on 16 vCPUs (Intel Xeon).", "PBEsol+U single point, 2 runs (10 atoms, 25 k-points, spin-polarised): 8 to 15 s each on 4 vCPUs (Intel Xeon).", "PBEsol+U search for the lowest filling of the orbitals (10 atoms, 25 k-points, spin-polarised, light settings): 2.0 min on 4 vCPUs (Intel Xeon).", "PBEsol+U single point, 3 runs (10 atoms, 25 k-points, spin-polarised): 13 to 32 s each on 4 vCPUs (Intel Xeon), summing to 75 s.", "Together these used 91 vCPU-minutes."]}}